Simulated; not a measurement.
{"film": "amorphous In–Ga–Zn oxide (In:Ga:Zn = 4:2:3)", "defect": "none", "method": "Plane-wave PAW DFT in VASP 6.6.1, with the potentials In_d, Ga_d_GW, Zn, O and H, at 450 eV, in a periodic amorphous cell of about 72 metal atoms, made self-consistent at the one k-point (¼, ¼, ¼). Each run begins with a rough one in PBEsol, which in a charged cell gives a BRMIX warning, as it starts from neutral atoms. Every run is a single point at a structure that r²SCAN relaxed in our DFT code, in a cell that a learned potential had quenched. r²SCAN and LAK are meta-GGAs, and HSE06 is a screened hybrid. A shift is a core electron's binding energy, as XPS sees it, less its element's mean in the perfect cell. An initial-state shift has no hole, and is that of the depth of r²SCAN's 1s level, for the metals too. A shift with the hole comes from the cost in total energy of taking an electron from one atom's O 1s, In 3d, Ga 2p or Zn 2p shell and out of the cell, while the valence electrons relax, without spin, and the atoms and the other core electrons are held. That cost less the 1s level's depth is set against its mean over eight O, or two atoms of that metal, drawn at random from the perfect cell, and the difference is added to the initial-state shift. So a cell's drawn atoms of one element have the same mean shift in every method, and the methods' agreement on the metals is partly by construction. The crystals were relaxed in r²SCAN in VASP, and then run likewise. In, Ga and Zn count as bonded to O within 2.65, 2.35 and 2.5 Å, and to H within 2.45, 2.2 and 2.25, and H to O within 1.3.", "film's_making": "The film is modelled by 6 cubic, periodic and stoichiometric cells of 168 atoms, with no surface and no hydrogen of their own. A learned potential cooled each from a melt, at 10 K/ps from 1,900 to 700 K, at no pressure. 2 more of this film's cells were dropped for beginning to crystallise. r²SCAN relaxed the cells to zero pressure, though a cube keeps a shear stress of about 1 GPa, and aged them: it put a vacancy (neutral, and +2) or a proton at each O, or a hydride beside each metal atom, relaxed, undid that and relaxed again, and kept any form that was over 0.04 eV lower with no O–O or metal–metal bond. A wider search can still find lower ones. A sputtered or ALD film isn't made so, and its structure may differ.", "known_errors": "An initial-state shift can have the wrong sign beside a defect: in our first 450 or so defects, r²SCAN's hole added 0.4 to 1.0 eV at a hydroxyl, and took 0.3 to 1.0 eV from a metal with trapped electrons, 0.2 ± 0.1 from a hydride's metal and 0.1 ± 0.2 from an O beside a vacancy. Beside a charged defect that was alone, with no free carriers, the shifts would be roughly 0.2 eV higher for each positive charge and lower for each negative one, which can be 100% of them, and that isn't added. The few drawn atoms leave the zero of the shifts with a hole unsure by about 0.04 eV, or 8% of a shift of 0.5 eV. In five defects' cells, a cutoff of 600 eV or four k-points moved r²SCAN's shifts by at most 0.01 eV, or 2% of their mean size. Between gases, such shifts were within about 5% of those of PySCF with all electrons, though each metal had only two or three gases. No larger cell was tried, and no second code has repeated a film.", "lab_check": "Against hydroxyls' measured O 1s shifts in eight crystalline hydroxides and oxyhydroxides, r²SCAN's were 14% (0.16 eV) off on average, mostly too small, which passes our bar of 25%. LAK's and HSE06's were 12% off. In amorphous InGaZnO₄, ZnGa₂O₄ and ZnAl₂O₄, seven separations of O 1s from a metal's line, less the same in that metal's own oxide, were 92% (0.23 eV) off in r²SCAN, which misses that bar, though the sources themselves scatter by 0.1 to 0.3 eV. The shifts of metal–metal bonds in GaSe and InSe had the right sign and were 33% too small, but are too few for a test. No shift at a vacancy or a hydride was checked.", "series": "XPS shifts: perfect cells of amorphous In–Ga–Zn oxide (In:Ga:Zn = 4:2:3)", "cell": {"name": "cell 4", "atoms": "In32 Ga16 Zn24 O96", "side_Å": 12.96, "film's_density_g/cm³": 6.04}, "atoms": [{"line": "In 3d of atom 2", "neighbours": "O at 2.07, 2.08, 2.11, 2.12 and 2.25 Å; nearest metal Zn at 3.04 Å", "initial-state_shift_in_r²SCAN_eV": -0.04, "shift_with_the_hole_eV": {"r²SCAN": -0.02, "LAK": -0.03, "HSE06": 0.0}}, {"line": "In 3d of atom 31", "neighbours": "O at 2.10, 2.13, 2.21, 2.21, 2.23 and 2.36 Å; nearest metal Zn at 2.98 Å", "initial-state_shift_in_r²SCAN_eV": 0.03, "shift_with_the_hole_eV": {"r²SCAN": 0.01, "LAK": 0.02, "HSE06": -0.01}}, {"line": "Ga 2p of atom 45", "neighbours": "O at 1.82, 1.83, 1.84 and 1.89 Å; nearest metal Ga at 3.04 Å", "initial-state_shift_in_r²SCAN_eV": -0.15, "shift_with_the_hole_eV": {"r²SCAN": -0.11, "LAK": -0.13, "HSE06": -0.1}}, {"line": "Ga 2p of atom 46", "neighbours": "O at 1.79, 1.93, 1.99, 2.00 and 2.02 Å; nearest metal Ga at 2.92 Å", "initial-state_shift_in_r²SCAN_eV": -0.35, "shift_with_the_hole_eV": {"r²SCAN": -0.4, "LAK": -0.37, "HSE06": -0.4}}, {"line": "Zn 2p of atom 55", "neighbours": "O at 1.96, 2.01, 2.09, 2.12 and 2.16 Å; nearest metal Zn at 2.92 Å", "initial-state_shift_in_r²SCAN_eV": -0.25, "shift_with_the_hole_eV": {"r²SCAN": -0.21, "LAK": -0.2, "HSE06": -0.23}}, {"line": "Zn 2p of atom 71", "neighbours": "O at 1.91, 1.98, 1.98 and 2.00 Å; nearest metal Zn at 2.80 Å", "initial-state_shift_in_r²SCAN_eV": 0.31, "shift_with_the_hole_eV": {"r²SCAN": 0.28, "LAK": 0.26, "HSE06": 0.29}}, {"line": "O 1s of atom 98", "neighbours_(and_how_many_O_each_metal_has)": "Zn at 2.00 Å (4 O), Zn at 2.04 Å (4 O), Zn at 2.05 Å (4 O), In at 2.11 Å (4 O)", "initial-state_shift_in_r²SCAN_eV": 0.32, "shift_with_the_hole_eV": {"r²SCAN": 0.21, "LAK": 0.2, "HSE06": 0.22}}, {"line": "O 1s of atom 104", "neighbours_(and_how_many_O_each_metal_has)": "Zn at 1.93 Å (4 O), Zn at 1.96 Å (5 O), In at 2.12 Å (5 O), Zn at 2.32 Å (5 O)", "initial-state_shift_in_r²SCAN_eV": -0.54, "shift_with_the_hole_eV": {"r²SCAN": -0.66, "LAK": -0.69, "HSE06": -0.7}}, {"line": "O 1s of atom 116", "neighbours_(and_how_many_O_each_metal_has)": "Ga at 1.81 Å (4 O), Zn at 2.05 Å (4 O), In at 2.14 Å (6 O)", "initial-state_shift_in_r²SCAN_eV": -0.24, "shift_with_the_hole_eV": {"r²SCAN": -0.23, "LAK": -0.21, "HSE06": -0.24}}, {"line": "O 1s of atom 119", "neighbours_(and_how_many_O_each_metal_has)": "Zn at 1.99 Å (4 O), In at 2.20 Å (5 O), In at 2.21 Å (6 O), In at 2.28 Å (6 O)", "initial-state_shift_in_r²SCAN_eV": -0.18, "shift_with_the_hole_eV": {"r²SCAN": -0.44, "LAK": -0.44, "HSE06": -0.46}}, {"line": "O 1s of atom 123", "neighbours_(and_how_many_O_each_metal_has)": "Ga at 1.82 Å (4 O), Zn at 2.01 Å (5 O), In at 2.03 Å (5 O)", "initial-state_shift_in_r²SCAN_eV": -0.04, "shift_with_the_hole_eV": {"r²SCAN": 0.04, "LAK": 0.03, "HSE06": 0.06}}, {"line": "O 1s of atom 139", "neighbours_(and_how_many_O_each_metal_has)": "Ga at 1.82 Å (4 O), In at 2.06 Å (5 O), In at 2.15 Å (5 O)", "initial-state_shift_in_r²SCAN_eV": -0.02, "shift_with_the_hole_eV": {"r²SCAN": 0.08, "LAK": 0.09, "HSE06": 0.11}}, {"line": "O 1s of atom 141", "neighbours_(and_how_many_O_each_metal_has)": "Ga at 1.89 Å (5 O), Zn at 2.08 Å (5 O), In at 2.10 Å (6 O), In at 2.26 Å (6 O)", "initial-state_shift_in_r²SCAN_eV": -0.42, "shift_with_the_hole_eV": {"r²SCAN": -0.43, "LAK": -0.44, "HSE06": -0.44}}, {"line": "O 1s of atom 144", "neighbours_(and_how_many_O_each_metal_has)": "Ga at 1.84 Å (4 O), Ga at 1.86 Å (4 O), Ga at 1.94 Å (5 O)", "initial-state_shift_in_r²SCAN_eV": 0.34, "shift_with_the_hole_eV": {"r²SCAN": 0.66, "LAK": 0.7, "HSE06": 0.69}}], "initial-state_shifts_of_all_its_atoms_in_r²SCAN_eV": {"In": {"atoms": 32, "standard_deviation": 0.28, "least": -0.56, "most": 0.67, "mean_by_neighbours,_where_three_or_more_have_them": {"the 14 with 5 O": 0.06, "the 17 with 6 O": -0.09}}, "Ga": {"atoms": 16, "standard_deviation": 0.22, "least": -0.36, "most": 0.35, "mean_by_neighbours,_where_three_or_more_have_them": {"the 11 with 4 O": 0.02, "the 5 with 5 O": -0.05}}, "Zn": {"atoms": 24, "standard_deviation": 0.25, "least": -0.62, "most": 0.38, "mean_by_neighbours,_where_three_or_more_have_them": {"the 20 with 4 O": 0.06, "the 4 with 5 O": -0.29}}, "O": {"atoms": 96, "standard_deviation": 0.37, "least": -1.28, "most": 0.89, "mean_by_neighbours,_where_three_or_more_have_them": {"the 8 with In2Ga": 0.05, "the 5 with In2Ga2": 0.28, "the 7 with In2GaZn": -0.03, "the 3 with In2Zn": -0.54, "the 15 with In2Zn2": 0.02, "the 3 with In3": -0.33, "the 4 with In3Ga": 0.21, "the 11 with In3Zn": -0.09, "the 4 with In4": 0.22, "the 5 with InGa2": 0.22, "the 10 with InGaZn": -0.18, "the 5 with InGaZn2": 0.57, "the 5 with InZn3": 0.02}}}, "mean_binding_energy_of_O_1s_less_a_metal_line's,_less_the_same_in_its_crystalline_oxide_eV": {"In 3d, against In₂O₃": {"r²SCAN": 0.1, "LAK": 0.08, "HSE06": 0.07}, "Ga 2p, against β-Ga₂O₃": {"r²SCAN": -0.34, "LAK": -0.34, "HSE06": -0.34}, "Zn 2p, against ZnO": {"r²SCAN": -0.36, "LAK": -0.34, "HSE06": -0.33}}, "mean_seconds_for_one_hole_on_16_vCPUs,_with_the_last_two_starting_from_r²SCAN's_orbitals": {"the start in PBEsol": 273, "r²SCAN": 436, "LAK": 582, "HSE06": 2872}, "run_times": ["r²SCAN ground state, with core levels and field gradients, in VASP (168 atoms): 431 s on 16 vCPUs (AMD EPYC).", "single points with a core hole in r²SCAN, then LAK, then HSE06, in VASP, 14 runs (168 atoms): 2,692 to 5,194 s each on 16 vCPUs (AMD EPYC, Intel Xeon).", "LAK ground state, with core levels and field gradients, in VASP (168 atoms): 510 s on 16 vCPUs (Intel Xeon).", "HSE06 ground state, with core levels and field gradients, in VASP (168 atoms): 4,678 s on 16 vCPUs (AMD EPYC)."]}